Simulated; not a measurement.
{"formula": "MgPd3", "space_group": "Pm-3m", "property": "Raman spectrum", "method": {"name": "harmonic modes at Γ, from force constants by perturbation theory in r²SCAN", "program": "The DFT code, with our own scripts for the modes and their symmetries", "known_error": "In our tests on 8 metals, half of 23 measured Raman lines were met within 2.1%, but three were 13 to 15% off."}, "notes": ["The k-points can move a metal's low modes far: in our tests a denser mesh raised one by half in one metal, and made a large imaginary one real in another.", "The remaining notes are on the crystal's structure and ground state.", "A real form can lie above another if it is made at high pressure or temperature. DFT can also misrank two forms, as r²SCAN puts rutile above anatase, and hcp Co above bcc."], "caution": "The crystal's structure or ground state is in some doubt; see the notes after the results.", "values": {"lines_allowed_by_symmetry": 0, "strongest_line_cm-1": null, "strongest_line_percent_of_area": null, "strongest_line_efficiency_1e-9_per_cm_per_sr": 0, "total_efficiency_1e-9_per_cm_per_sr": 0, "lines": [], "optical_modes_by_where_symmetry_allows_them": {"infrared": "2T1u", "neither Raman nor infrared": "T2u"}}, "structure": {"cell": {"a": 3.931}, "sites": [["Mg", "1a", 0, 0, 0], ["Pd", "3c", 0, 0.5, 0.5]], "relaxed_in": "r²SCAN", "starting_structure": "a calculated one from the Materials Project"}, "ground_state": {"method": "r²SCAN", "program": "dft", "energy_above_hull_meV_per_atom": 8, "magnetic_order": "none"}, "notes_on_the_results": {"notes": ["There is no first-order Raman line. Weaker scattering by pairs of phonons isn't calculated.", "A separate calculation of its harmonic spectrum, by frozen waves, found no imaginary mode at its own wavevectors.", "The remaining notes are on the crystal's structure and ground state.", "The crystal lies 8 meV per atom above another structure of this formula, one from the Materials Project in space group I4/mmm."]}, "run_times": {"this_property": ["r²SCAN DFPT Γ-point phonons with their ground state (4 atoms, 3,456 k-points): 2.6 min on 16 vCPUs (Intel Xeon)."]}}